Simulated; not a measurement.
{"formula": "Pt6ZnGa8", "space_group": "R-3", "property": "plasma frequency and Fermi velocity", "method": {"name": "r²SCAN", "program": "The DFT code and BoltzTraP2 26.3.1", "known_error": "In our tests on 28 metals, its plasma frequencies missed the measured ones by 13% in the median and were mostly too high, most of all in the magnets Fe and FeSn, at 1.7 and 2.6 times the measured."}, "notes": ["BoltzTraP2 interpolated the bands from 3386 irreducible k-points. The sums over the Fermi surface are at 300 K, without spin–orbit coupling. The plasma frequency is Drude's, unscreened. All electrons are taken to have one mean free path λ, which isn't calculated. Correlations that make electrons heavier are left out."], "values": {"plasma_frequency_eV": 5.25, "rms_fermi_velocity_1e5_m_per_s": 8.87, "resistivity_times_mean_free_path_1e-16_ohm_m2": 16.8, "lowest_plasma_frequency_eV": 4.4, "highest_plasma_frequency_eV": 5.63, "resistivity_times_mean_free_path_along_best_axis_1e-16_ohm_m2": 15.1, "resistivity_times_mean_free_path_along_worst_axis_1e-16_ohm_m2": 21.7}, "structure": {"cell": {"a": 7.347, "c": 15.663}, "sites": [["Pt", "18f", 0.0008, 0.3373, 0.9441], ["Zn", "3a", 0, 0, 0], ["Ga", "6c", 0, 0, 0.3331], ["Ga", "18f", 0.0024, 0.3262, 0.1179]], "relaxed_in": "r²SCAN", "starting_structure": "a calculated one from the Alexandria database"}, "ground_state": {"method": "r²SCAN", "program": "dft", "energy_above_hull_meV_per_atom": 7, "magnetic_order": "none"}, "notes_on_the_results": {"notes": ["The plasma frequency is 5.63 eV in the ab plane and 4.40 along c, with a root mean square of 5.25. On their own k-mesh, these sums have 0.22 states per eV and atom at the Fermi level.", "The resistivity times λ is 15.1 × 10⁻¹⁶ Ω m² in the ab plane and 21.7 along c, with a harmonic mean of 16.8."]}, "run_times": {"this_property": ["r²SCAN single point with band energies, 12 runs (15 atoms, 162 k-points): from 14 s (bands at 56 k-points) to 68 s (bands at 1,128 k-points) on 16 vCPUs (AMD EPYC), summing to 8.5 min.", "BoltzTraP2, band interpolation and Boltzmann transport, 4 runs (15 atoms, 4 bands): from 8 s (56 irreducible k-points) to 16 s (1,342 irreducible k-points) on 4 vCPUs (Intel Xeon), summing to 46 s.", "BoltzTraP2, band interpolation and Boltzmann transport (15 atoms, 4 bands, 3,386 irreducible k-points): 43 s on 32 vCPUs (Intel Xeon).", "Together these used 2.7 vCPU-hours."]}}